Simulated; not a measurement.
{"formula": "GaCr2V2Se8", "space_group": "Imm2", "property": "Bader charges", "method": {"name": "r²SCAN, with Bader's analysis of the density", "program": "our DFT code", "known_error": "In our tests on over 100 crystals, our DFT code's and VASP's mean charges of an element differed by 0.01 e in the median, and by about 0.3 e at most, in perchlorates, where our DFT code's match a calculation with all the electrons."}, "notes": ["Sites are numbered by element in the order of the structure's list, and are given only where an element's atoms differ by 0.05 e or more.", "A Bader charge is not an oxidation state: in a salt it's usually smaller, and in an alloy it also counts how the atoms share the space.", "Our own script averages the atoms' charges, and gives any maximum of the density on a bond between two like atoms of a non-metal or metalloid to those atoms.", "Electrons between the atoms, as in an electride, count as an atom's unless the density has a maximum there.", "The remaining notes are on the crystal's structure and ground state.", "r²SCAN can give a metal moments that are too large, or that the real one lacks, and can choose the wrong order."], "caution": "The crystal's structure or ground state is in some doubt; see the notes after the results.", "structure": {"cell": {"a": 7.312, "b": 7.364, "c": 10.353}, "sites": [["Ga", "2a", 0, 0, 0], ["Cr", "4d", 0, 0.2342, 0.3755], ["V", "4c", 0.2161, 0, 0.6052], ["Se", "4c", 0.2426, 0, 0.3696], ["Se", "4c", 0.2663, 0, 0.861], ["Se", "4d", 0, 0.2511, 0.6186], ["Se", "4d", 0, 0.275, 0.1296]], "relaxed_in": "r²SCAN", "starting_structure": "a calculated one from the Materials Project"}, "values": {"mean_charges_e": {"Ga": 1.08, "Cr": 1.24, "V": 1.39, "Se": -0.79}, "charges_of_unlike_sites_e": {"Se1": -0.75, "Se2": -0.83, "Se3": -0.76, "Se4": -0.82}, "mean_basin_volumes_Å3": {"Ga": 15.0, "Cr": 10.6, "V": 10.4, "Se": 27.7}}, "ground_state": {"method": "r²SCAN", "program": "our DFT code", "energy_above_hull_meV_per_atom": 9, "magnetic_order": "ferromagnetic"}, "notes_on_the_results": {"notes": ["The remaining notes are on the crystal's structure and ground state.", "The ground state's bands, in r²SCAN, touch or overlap only slightly, and that functional can close a real gap."]}, "run_times": {"this_property": ["Our DFT code, r²SCAN single point with Bader charges (13 atoms, 384 k-points, spin-polarised): 96 s on 16 vCPUs (AMD EPYC)."]}}